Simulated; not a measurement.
{"formula": "SrCaIrZn", "space_group": "R3m", "property": "electric field gradients and quadrupole couplings", "method": {"name": "r²SCAN+rVV10", "program": "dft", "known_error": "These runs use's own PAW data, which differ from the ground state's."}, "notes": ["The gradients are for atoms at rest. Vzz is the tensor's principal value of largest size. A coupling is the size of eQVzz/h, for the isotope's tabulated quadrupole moment Q (Stone, IAEA, INDC(NDS)-0833, 2021).", "Spin–orbit coupling is left out, which can move the gradients at and beside Ir. In our tests it moved some heavy elements' by next to nothing, and Bi's in Bi₂Se₃ by over half."], "caution": "Some of these results are doubtful; see the notes after them.", "structure": {"cell": {"a": 4.29, "c": 22.424}, "sites": [["Sr", "3a", 0, 0, 0], ["Ca", "3a", 0, 0, 0.1683], ["Ir", "3a", 0, 0, 0.7564], ["Zn", "3a", 0, 0, 0.4236]], "relaxed_in": "r²SCAN+rVV10", "starting_structure": "a calculated one from the Alexandria database"}, "values": {"sites": {"Sr": {"Vzz_1e21_V_per_m2": -1.3, "asymmetry": 0.0, "isotope": "87Sr", "quadrupole_coupling_size_MHz": 9.59, "highest_NQR_line_MHz": 1.6}, "Ca": {"Vzz_1e21_V_per_m2": 0.25, "asymmetry": 0.0, "isotope": "43Ca", "quadrupole_coupling_size_MHz": 0.25, "highest_NQR_line_MHz": 0.054}, "Ir": {"Vzz_1e21_V_per_m2": 12.9, "asymmetry": 0.0, "Vzz_axis": "along c", "isotope": "191Ir", "quadrupole_coupling_size_MHz": 255, "highest_NQR_line_MHz": 128}, "Zn": {"Vzz_1e21_V_per_m2": 9.17, "asymmetry": 0.0, "isotope": "67Zn", "quadrupole_coupling_size_MHz": 27.0, "highest_NQR_line_MHz": 8.11}}}, "ground_state": {"method": "r²SCAN+rVV10", "program": "dft", "energy_above_hull_meV_per_atom": 56, "magnetic_order": "none"}, "notes_on_the_results": {"notes": ["By Löwdin's projections in the DFT code, Ir's d orbitals hold 8.51 electrons, and dxy + dx²−y² − (dxz + dyz)/2 − dz² is −0.07, with z along the axis of Vzz. These counts move charge from anions to cations, so they compare only between sites with like neighbours, and to about 0.03 electron. A positive imbalance makes Vzz more positive, but uneven p orbitals, which aren't counted, often outweigh it.", "The gradient at Ir is less sure than the known error says.", "At Sr, Ca and Zn, a coarser mesh of k-points may change the gradient by up to a quarter, or by 0.04 × 10²¹ V/m² where it is small."]}, "run_times": {"this_property": ["r²SCAN+rVV10 single point with electric field gradients (4 atoms, 8,788 k-points): 3.5 min on 4 vCPUs (Intel Xeon).", "r²SCAN+rVV10 single point with electric field gradients on a coarser k-mesh as a check (4 atoms, 4,000 k-points): 45 s on 4 vCPUs (Intel Xeon).", "r²SCAN+rVV10 single point (4 atoms, 2,048 k-points): 41 s on 4 vCPUs (AMD EPYC).", "Together these used 20 vCPU-minutes."]}}